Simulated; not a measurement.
{"formula": "Ca3ScSe4", "space_group": "P4/mmm", "property": "plasma frequency and Fermi velocity", "method": {"name": "r²SCAN", "program": "The DFT code and BoltzTraP2 26.3.1", "known_error": "In our tests on 28 metals, its plasma frequencies missed the measured ones by 13% in the median and were mostly too high, most of all in the magnets Fe and FeSn, at 1.7 and 2.6 times the measured."}, "notes": ["BoltzTraP2 interpolated the bands from 115 irreducible k-points. The sums over the Fermi surface are at 300 K, without spin–orbit coupling. The plasma frequency is Drude's, unscreened. All electrons are taken to have one mean free path λ, which isn't calculated. Correlations that make electrons heavier are left out."], "values": {"plasma_frequency_eV": 2.54, "rms_fermi_velocity_1e5_m_per_s": 4.67, "resistivity_times_mean_free_path_1e-16_ohm_m2": 37.0, "lowest_plasma_frequency_eV": 1.45, "highest_plasma_frequency_eV": 2.93, "resistivity_times_mean_free_path_along_best_axis_1e-16_ohm_m2": 28.6, "resistivity_times_mean_free_path_along_worst_axis_1e-16_ohm_m2": 89.2}, "structure": {"cell": {"a": 4.102, "c": 11.623}, "sites": [["Ca", "1a", 0, 0, 0], ["Ca", "2h", 0.5, 0.5, 0.2542], ["Sc", "1b", 0, 0, 0.5], ["Se", "1c", 0.5, 0.5, 0], ["Se", "1d", 0.5, 0.5, 0.5], ["Se", "2g", 0, 0, 0.2602]], "relaxed_in": "r²SCAN", "starting_structure": "a calculated one from the Open Quantum Materials Database"}, "ground_state": {"method": "r²SCAN", "program": "dft", "energy_above_hull_meV_per_atom": 56, "magnetic_order": "none"}, "notes_on_the_results": {"notes": ["The plasma frequency is 2.93 eV in the ab plane and 1.45 along c, with a root mean square of 2.54. On their own k-mesh, these sums have 0.28 states per eV and atom at the Fermi level.", "The resistivity times λ is 28.6 × 10⁻¹⁶ Ω m² in the ab plane and 89.2 along c, with a harmonic mean of 37.0."]}, "run_times": {"this_property": ["r²SCAN single point with band energies, 2 runs (8 atoms, 256 k-points): 14 s (bands at 115 k-points) and 22 s (bands at 50 k-points) on 4 vCPUs.", "r²SCAN single point with band energies (8 atoms, 256 k-points, bands at 320 k-points): 10 s on 16 vCPUs (AMD EPYC).", "BoltzTraP2, band interpolation and Boltzmann transport, 2 runs (8 atoms, 3 bands): 2 s (115 irreducible k-points) and 3 s (50 irreducible k-points) on 4 vCPUs (AMD EPYC).", "Together these used 5.4 vCPU-minutes."]}}